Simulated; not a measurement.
{"title": "A matched pair for the selective deposition of HfO₂: HfCp₂Cl₂, with SiMe₃(NMe₂) as the inhibitor, on Cu(111) and on HfO₂", "precursor": "HfCp₂Cl₂ [dichlorobis(cyclopentadienyl)hafnium]", "inhibitor": "SiMe₃(NMe₂) [(dimethylamino)trimethylsilane]", "co-reactant": "H₂O [water]", "series": ["Selective deposition: each precursor, after SiMe₃(NMe₂) [(dimethylamino)trimethylsilane], on two surfaces. The first is bare Cu(111), and the second is amorphous HfO₂ with 6.7 OH per nm²", "Selective deposition: HfCp₂Cl₂ [dichlorobis(cyclopentadienyl)hafnium], after each inhibitor, on two surfaces. The first is bare Cu(111), and the second is amorphous HfO₂ with 6.7 OH per nm²"], "method": "Plane-wave PAW DFT, on periodic slabs. Learned potentials quenched any glass and proposed the poses and paths, and r²SCAN+rVV10 refined the lowest, so it gives the structures, bond lengths and charges. The other functionals' energies are single points on those structures, with hybrids only where the slab has a gap. A lower pose or path may exist, and only a few sorts of first reaction were searched. On a layer those were up to three sorts at what is left of the surface, and one attack on the inhibitor.", "known_errors": "Such calculations failed our test of whether they predict a measured selectivity. A kinetic rule, which we fixed beforehand, turned their energies into a call of growth on one surface, on the other, or with no selectivity. It was right for 22 of 50 published cases (44%), where always saying “no selectivity” is right for 25. Of the 25 selective cases it got 6 and had 3 backwards, and it called 9 of the other 25 selective. Where all the functionals agreed it was right for 19 of 38. On 24 further cases it got 11, as does that same guess. This tests the slabs, the energies and that rule together, and says nothing of any one energy's accuracy. The simpler comparisons of rates that are given here weren't tested themselves, and neither they nor the methods' agreement should be read as a forecast of whether or where a film grows. Each surface is one small, ideal patch, which is taken to stay as it is. A rate is that of the most reactive site that was found, however scarce, so a face with few such sites can seem as reactive as one with many. Steps, grain boundaries, dirt, later reactions, the precursor's decomposition in the gas and the growth of nuclei are left out, so a ratio of first steps' rates isn't a film's selectivity. This method's transition states missed our check against measurements: r²SCAN+rVV10 put 18 of 19, mostly of small molecules on silicon and metals, lower against the gas than experiments do, and was off by 0.38 eV on average (76% of their mean size, or 3.7 decades in a rate at 250 °C), and rev-vdW-DF2 by 0.30 eV (59%). A second check judged r²SCAN+rVV10's mean errors by pass marks that we fixed beforehand. Its measurements are mostly of small molecules, and its desorptions mostly of weakly bound ones, near 200 K. The 55 free-energy barriers to desorption from metals were 22% off, mostly too high, which passes, but is no better than guessing one value for all (rev-vdW-DF2 was 30% off, mostly too low, and misses). Without Au and Ag r²SCAN+rVV10's error is 32%, which would miss. The 31 on bare oxides and graphite were 18% off, which passes (rev-vdW-DF2 was 29% off, and misses). The 20 prefactors of desorption were 1.5 decades off, mostly too high, which only just passes, but is no better than guessing one value for all. The 16 free-energy barriers to a first reaction on metals were 26% off, mostly too low, which misses (rev-vdW-DF2 was 26% off, mostly too low, and misses). The 14 free-energy barriers to a layer's decomposition on metals were 51% off, mostly too high, which misses, and is no better than guessing one value for all (rev-vdW-DF2 was 50% off, and misses). The worst was four times too high, in a perfect layer that left its fragments no free site, and 3 more layers gave no value. The 10 chances that a precursor reacts at a collision were 4.2 decades off, too high in 8, which misses, and is no better than guessing one value for all (rev-vdW-DF2 was 4.0 decades off, too high in 8, and misses). About half of those references are our estimates from the dose that saturates a face, whereas the calculation is for its best site. The 12 chances that H₂ or CH₄ reacts at a collision with a metal were 1.6 decades off, too high in 12, which passes (rev-vdW-DF2 was 1.0 decades off, too high in 10, and passes). The 43 full layers' densities were 27% off, which misses. On metals the outcome was right for 42 of 43 molecules that react on heating, and 18 of 27 that leave whole, which misses. Another 5 of its slowest cases hadn't ended. No rate was checked for a precursor of Mo, Ru or Hf, on a native oxide, or for any precursor on a layer.", "definitions": "Energies are electronic ones, in eV, with no zero-point term. A binding energy, a top and a reaction energy count from the surface and the molecule apart, and are negative where they lie lower. A reaction's top is its highest saddle, or what stands in for one, and its products may lie higher still. Its barrier is that top above the whole molecule's bound state, as it's given. No barrier was searched between that state and the gas or a path's start, so the desorption barrier is taken as the binding's size. A reaction's values are those of the site where its path was followed, and its product may lie lower at another. A table of the fastest reaction's rates takes each method's own fastest at each temperature. But on a layer each reaction's way in from the gas was followed too, and gives the top where it's the harder step. A layer's loss counts from the intact layer, with any co-reactant apart. It's that of one of the better-held molecules, so a weaker one may go sooner, and the last ones later. A method that has no value for it is given r²SCAN+rVV10's in the fates. Those and the uptakes are a freshly dosed layer's, before any co-reactant. A star marks what is bound to the surface, and ·H a molecule or ligand that has taken up a hydrogen.", "rates": {"about": "Rates are by transition-state theory, from each named method's energies on r²SCAN+rVV10's structures, with a value for each temperature. The spread is the range of the methods' logarithms. rev-vdW-DF2 and optB88-vdW are close kin, so their agreement shows little. Gases are ideal, with their translation, rigid rotation, symmetry number and spin. Calculated vibrations are r²SCAN+rVV10's harmonic ones, of the whole molecule and of the surface's light atoms that it engages. A small imaginary one counts as real, and any under 50 cm⁻¹ is raised to that. Estimated vibrations come from a rule of ours, which turns a gas's rigid motions into soft vibrations and is fitted to calculated ones, so their prefactors are only typical ones. On 919 calculated states, most of them outside that fit, it misses the free energy's thermal part by 12% on average (about 13-fold in a rate at 280 °C), and by far more with bulky ligands, so it's shifted to match a like calculated state where there is one. For a bulky precursor that is bonded or reacting on an insulator's layer, that shift instead comes from fits of ours to how tightly its structure is held, made on about 4,000 calculated states. With each face left out in turn, they miss those states' thermal part by 5% on average (about threefold in a rate at 250 °C). They're less sure in the most crowded states, and at a top that is no saddle. Every site is taken to cover 0.2 nm², to match the calculated one, to ignore its neighbours and to trap each molecule that strikes it while it's empty. Desorption follows from that by detailed balance. “At once” marks a constant over kT/h, about 10¹³ s⁻¹, where this theory fails and no spread is given. A reaction's rate is how fast an unreacted site is converted for good, if that were its only reaction. A product can fall back until its by-product leaves, or until a further step uses it up, which is assumed to take a second. Only the time that a site spends unreacted is counted, so a rate can exceed that step's. A layer's group that leaves as a molecule counts as lost only once it's in the gas. An H atom that splits off an arriving molecule on a metal is assumed not to return. The rate includes the wait for a molecule, so it can't exceed the collisions, and methods that all reach that limit may still differ on the barrier. Tunnelling, other conformers and a weakly bound molecule's free gliding are left out, so the spread isn't the whole error. These are single steps on an ideal face, and not rates of growth.", "celsius": [150, 250, 350], "pressures_Pa": {"precursor": 10, "inhibitor": 100, "co-reactant": 100}}, "surfaces": {"Cu(111)": {"is": "bare Cu(111)", "work_function_eV": {"r²SCAN+rVV10": 4.93}}, "HfO₂": {"is": "amorphous HfO₂ with 6.7 OH per nm²", "note": "This is one patch of 1.2 nm² of one glass, whose sites differ from each other and from other patches'.", "slab's_band_edges_from_the_vacuum_eV": {"r²SCAN+rVV10": {"highest_filled": -5.69, "lowest_empty": -1.4}, "HSE06-D3(BJ)": {"highest_filled": -6.39, "lowest_empty": -1.07}}}}, "precursor_on_the_clean_surfaces": {"Cu(111)": {"cell": "0.88 nm², 64 atoms before the gas, 4×4 k-points and 510 eV", "whole_molecule": {"held_by": "1 bond between its Cl and the face's Cu", "shortest_distances_Å": {"its Cl to the face's Cu": 2.51}, "bader_charge_of_the_bound_molecule_e": -0.02, "binding_energy_eV": {"r²SCAN+rVV10": -1.0, "rev-vdW-DF2": -0.75, "optB88-vdW": -0.94, "spread": "0.25 eV (25%)"}, "vibrations": "calculated", "desorption": {"log10_prefactor_per_second_at_250_C": 17.2, "log10_rate_constant_per_second": {"r²SCAN+rVV10": [6.4, 8.5, 9.9], "rev-vdW-DF2": [9.3, 10.9, 11.9], "optB88-vdW": [7.2, 9.1, 10.4], "spread": [2.9, 2.4, 2.0]}}}, "fastest_reaction_by_r²SCAN+rVV10_at_250_C": {"equation": "HfCp₂Cl₂ → C₁₀H₉Cl₂Hf* + H*, by C–H scission", "doubts": ["Some of these results are doubtful; see the notes after them."], "sort": "scission of one of its C–H bonds", "lengths_at_its_top_Å": {"C–H, parting": 1.64}, "bader_charge_of_the_gas's_atoms_at_its_end_e": -0.86, "reaction_energy_eV": {"r²SCAN+rVV10": -0.9, "rev-vdW-DF2": -0.19, "optB88-vdW": -0.17, "spread": "0.73 eV (81%)"}, "vibrations": "calculated", "log10_prefactor_per_second_at_250_C": 12.1, "notes_on_the_results": {"doubts": ["By r²SCAN+rVV10 at 250 °C its H could return within a second, so its rate holds only if that H is carried off."]}}, "other_reactions": [{"equation": "HfCp₂Cl₂ → Hf(C₅H₅)₂Cl* + Cl*", "r²SCAN+rVV10": {"reaction_energy_eV": -0.88}, "notes_on_the_results": {"doubts": ["At 250 °C its product mostly falls back."]}}, {"equation": "HfCp₂Cl₂ → Hf(C₅H₅)Cl₂* + C₅H₅*", "doubts": ["Some of these results are doubtful; see the notes after them."], "r²SCAN+rVV10": {"reaction_energy_eV": -1.23}, "notes_on_the_results": {"doubts": ["At 250 °C its product mostly falls back.", "A stretch of its way has no located saddle, and a higher one may lie there.", "One of its bonds parts where no saddle was located, so its saddle is that of another stage.", "On its path the molecule comes near its periodic image, so the values include that contact."]}}]}, "HfO₂": {"whole_molecule": {"held_by": "1 hydrogen bond between its Cl and the face's H", "shortest_distances_Å": {"its Cl to the face's H": 2.49}, "bader_charge_of_the_bound_molecule_e": 0.0, "binding_energy_eV": {"r²SCAN+rVV10": -1.34, "rev-vdW-DF2": -1.17, "optB88-vdW": -1.5, "HSE06-D3(BJ)": -1.7, "ωB97M-V": -1.51, "spread": "0.53 eV (40%)"}, "vibrations": "calculated", "desorption": {"log10_prefactor_per_second_at_250_C": 17.6, "log10_rate_constant_per_second": {"r²SCAN+rVV10": [2.9, 5.8, 7.7], "rev-vdW-DF2": [5.0, 7.4, 9.0], "optB88-vdW": [1.0, 4.2, 6.3], "HSE06-D3(BJ)": [-1.3, 2.3, 4.8], "ωB97M-V": [0.9, 4.1, 6.3], "spread": [6.3, 5.1, 4.2]}}}, "fastest_reaction_by_r²SCAN+rVV10_at_250_C": {"equation": "O–H* + HfCp₂Cl₂ → O–Hf(C₅H₅)₂Cl* + HCl", "sort": "exchange of its Cl with the face's O–H", "lengths_at_its_top_Å": {"O–H, parting": 2.23, "H–Cl, forming": 1.3, "Hf–O, forming": 1.94}, "reaction_energy_with_the_by_product_in_the_gas_eV": {"r²SCAN+rVV10": -0.27, "rev-vdW-DF2": -0.13, "optB88-vdW": -0.38, "HSE06-D3(BJ)": -0.49, "ωB97M-V": -0.35, "spread": "0.36 eV (133%)"}, "desorption_barrier_of_the_by_product_eV": {"r²SCAN+rVV10": 0.51, "rev-vdW-DF2": 0.46, "optB88-vdW": 0.53, "HSE06-D3(BJ)": 0.53, "ωB97M-V": 0.43, "spread": "0.10 eV (20%)"}, "vibrations": "calculated", "log10_prefactor_per_second_at_250_C": 13.4}, "other_reactions": [{"equation": "HfCp₂Cl₂ → Hf(C₅H₅)₂Cl* + Cl*", "doubts": ["Some of these results are doubtful; see the notes after them."], "r²SCAN+rVV10": {"reaction_energy_eV": -1.45}, "notes_on_the_results": {"doubts": ["At 250 °C its product mostly falls back.", "Another proposed path, which might be lower, came to nothing in DFT."]}}, {"equation": "O–H* + HfCp₂Cl₂ → O–Hf(C₅H₅)Cl₂* + CpH", "r²SCAN+rVV10": {"reaction_energy_with_the_by_product_in_the_gas_eV": -1.41}}, {"equation": "HfCp₂Cl₂ → HfC₁₀H₁₀Cl* + Cl*", "doubts": ["Some of these results are doubtful; see the notes after them."], "r²SCAN+rVV10": {"reaction_energy_eV": -1.44}, "notes_on_the_results": {"doubts": ["At 250 °C its product mostly falls back.", "One of its bonds parts where no saddle was located, so its saddle is that of another stage."]}}]}}, "inhibitor_on_the_clean_surfaces": {"Cu(111)": {"cell": "0.88 nm², 64 atoms before the gas, 4×4 k-points and 510 eV", "whole_molecule": {"held_by": "no bond or hydrogen bond, going by distances", "shortest_distances_Å": {"its N to the face's Cu": 2.36}, "its_most_stretched_bond": "Si–N, by 4%", "bader_charge_of_the_bound_molecule_e": 0.0, "binding_energy_eV": {"r²SCAN+rVV10": -0.93, "rev-vdW-DF2": -0.66, "optB88-vdW": -0.81, "spread": "0.27 eV (29%)"}, "vibrations": "calculated", "desorption": {"log10_prefactor_per_second_at_250_C": 18.0, "log10_rate_constant_per_second": {"r²SCAN+rVV10": [7.8, 9.7, 11.0], "rev-vdW-DF2": [11.0, 12.4, "at once"], "optB88-vdW": [9.2, 10.9, 12.0], "spread": [3.2, 2.7, null]}}}, "fastest_reaction_by_r²SCAN+rVV10_at_250_C": {"equation": "SiMe₃(NMe₂) → C₅H₁₄NSi* + H*, by C–H scission", "doubts": ["Some of these results are doubtful; see the notes after them."], "sort": "scission of one of its C–H bonds", "lengths_at_its_top_Å": {"C–H, parting": 2.1}, "bader_charge_of_the_gas's_atoms_at_its_end_e": -0.26, "reaction_energy_eV": {"r²SCAN+rVV10": -0.37, "rev-vdW-DF2": -0.09, "optB88-vdW": -0.17, "spread": "0.28 eV (76%)"}, "vibrations": "calculated", "log10_prefactor_per_second_at_250_C": 13.2, "notes_on_the_results": {"doubts": ["By r²SCAN+rVV10 at 250 °C its H could return within a second, so its rate holds only if that H is carried off."]}}, "other_reactions": [{"equation": "SiMe₃(NMe₂) → SiMe₃* + NMe₂*", "r²SCAN+rVV10": {"reaction_energy_eV": -0.45}}]}, "HfO₂": {"whole_molecule": {"held_by": "1 bond between its N and the face's Hf", "shortest_distances_Å": {"its N to the face's Hf": 2.73}, "its_most_stretched_bond": "Si–N, by 4%", "bader_charge_of_the_bound_molecule_e": 0.02, "binding_energy_eV": {"r²SCAN+rVV10": -1.17, "rev-vdW-DF2": -0.89, "optB88-vdW": -1.18, "HSE06-D3(BJ)": -1.27, "ωB97M-V": -1.31, "spread": "0.42 eV (36%)"}, "vibrations": "calculated", "desorption": {"log10_prefactor_per_second_at_250_C": 19.3, "log10_rate_constant_per_second": {"r²SCAN+rVV10": [6.9, 9.3, 10.9], "rev-vdW-DF2": [10.4, 12.1, "at once"], "optB88-vdW": [6.9, 9.3, 10.9], "HSE06-D3(BJ)": [5.8, 8.4, 10.1], "ωB97M-V": [5.3, 8.0, 9.8], "spread": [5.1, 4.1, null]}}}, "fastest_reaction_by_r²SCAN+rVV10_at_250_C": {"equation": "O–H* + SiMe₃(NMe₂) → O–SiMe₃* + HNMe₂", "sort": "exchange of its NMe₂ with the face's O–H", "lengths_at_its_top_Å": {"O–H, parting": 1.67, "H–N, forming": 1.04, "Si–O, forming": 1.85}, "reaction_energy_with_the_by_product_in_the_gas_eV": {"r²SCAN+rVV10": -0.96, "rev-vdW-DF2": -0.85, "optB88-vdW": -0.94, "HSE06-D3(BJ)": -1.02, "ωB97M-V": -0.95, "spread": "0.17 eV (18%)"}, "desorption_barrier_of_the_by_product_eV": {"r²SCAN+rVV10": 0.95, "rev-vdW-DF2": 0.84, "optB88-vdW": 1.01, "HSE06-D3(BJ)": 0.97, "ωB97M-V": 0.93, "spread": "0.17 eV (18%)"}, "vibrations": "calculated", "log10_prefactor_per_second_at_250_C": 11.8}, "other_reactions": [{"equation": "SiMe₃(NMe₂) → SiMe₃* + NMe₂*, with further changes of bonds", "doubts": ["Some of these results are doubtful; see the notes after them."], "r²SCAN+rVV10": {"reaction_energy_eV": -1.41}, "notes_on_the_results": {"doubts": ["Bonds other than its own changed too, and the energies include that.", "Its reaction energy is that of a lower form of the product, to which no way was calculated."]}}]}}, "inhibitor_layers": {"Cu(111)": {"form": "a layer of SiC₅H₁₄N from SiMe₃(NMe₂), held by C–Cu bonds (SiMe₃(NMe₂) → SiC₅H₁₄N* + ½ H₂)", "height_Å": 6.2, "bonds_to_the_face": {"C–Cu": {"for_each_molecule": 1.5, "mean_Å": 2.17}, "N–Cu": {"for_each_molecule": 0.2, "mean_Å": 2.19}}, "share_of_the_face_hidden_from_above": 0.98, "widest_opening_from_above_Å": 0.5, "widest_opening_with_one_missing_Å": 5.2, "energy_of_adding_the_first_eV": {"r²SCAN+rVV10": -0.1, "rev-vdW-DF2": 0.21, "optB88-vdW": 0.15, "spread": "0.31 eV (310%)"}, "notes_on_the_results": {"doubts": ["By r²SCAN+rVV10 this form wouldn't be taken up in 100 s at 100 Pa and then stay for a second, between 100 and 300 °C, so the layer may not form.", "At 200 °C, with the inhibitor at 100 Pa and what it gives off at 0.1 Pa, this layer's free energy is about 2.2 eV a cell above that of the clean face, by r²SCAN+rVV10 and a lone molecule's thermal terms. So it would fill only with more of the inhibitor, or less of that gas."]}}, "HfO₂": {"height_Å": 3.5, "bonds_to_the_face": {"Si–O": {"for_each_molecule": 1.0, "mean_Å": 1.66}}, "share_of_the_face_hidden_from_above": 0.76, "widest_opening_from_above_Å": 3.5, "widest_opening_with_one_missing_Å": 5.1, "face's_protons_left_in_the_cell": {"O–H": 5}, "energy_of_adding_the_first_eV": {"r²SCAN+rVV10": -1.02, "rev-vdW-DF2": -0.89, "optB88-vdW": -1.01, "HSE06-D3(BJ)": -1.08, "ωB97M-V": -1.03, "spread": "0.19 eV (19%)"}, "loss_by_heat": {"equation": "C₃H₉OSi* + H* → C₃H₁₀OSi", "note": "In r²SCAN+rVV10 its top is crossed far faster than this, and the rate is set by the escape of what leaves.", "reaction_energy_with_the_by_product_adsorbed_eV": {"r²SCAN+rVV10": 0.79, "rev-vdW-DF2": 0.72, "optB88-vdW": 0.72, "HSE06-D3(BJ)": 0.78, "ωB97M-V": 0.82, "spread": "0.10 eV (13%)"}, "reaction_energy_with_the_by_product_in_the_gas_eV": {"r²SCAN+rVV10": 2.28, "rev-vdW-DF2": 2.02, "optB88-vdW": 2.25, "HSE06-D3(BJ)": 2.31, "ωB97M-V": 2.36, "spread": "0.34 eV (15%)"}, "vibrations": "calculated", "log10_rate_per_molecule_per_second": {"r²SCAN+rVV10": [-7.8, -2.8, 0.5], "rev-vdW-DF2": [-4.7, -0.3, 2.6], "optB88-vdW": [-7.4, 0.8], "HSE06-D3(BJ)": [-8.2, -3.1, 0.3], "ωB97M-V": [-8.7, -3.6, -0.1]}}, "loss_by_H₂O": {"equation": "C₃H₉OSi* + H₂O → C₃H₁₀OSi + OH*", "reaction_energy_with_the_by_product_in_the_gas_eV": {"r²SCAN+rVV10": 0.47, "rev-vdW-DF2": 0.45, "optB88-vdW": 0.6, "HSE06-D3(BJ)": 0.62, "ωB97M-V": 0.55, "spread": "0.17 eV (36%)"}, "vibrations": "calculated", "log10_rate_per_molecule_per_second": {"r²SCAN+rVV10": [0.6, 1.0, 1.1], "rev-vdW-DF2": [0.1, 0.3, 0.5], "optB88-vdW": [0.1, 0.5, 0.7], "HSE06-D3(BJ)": [-0.7, -0.3, 0.0], "ωB97M-V": [-0.4, 0.3, 0.5], "spread": [1.3, 1.3, 1.1]}}}}, "precursor_on_a_full_layer": {"Cu(111)": "It wasn't calculated, since this layer isn't shown to stay at any of these temperatures, by any of the methods.", "HfO₂": {"note": "These take the layer as given, though r²SCAN+rVV10 doesn't show it to stay at 350 °C.", "not_searched": ["The clean face's reaction HfCp₂Cl₂ → HfC₁₀H₁₀Cl* + Cl* wasn't searched here.", "The clean face's reaction HfCp₂Cl₂ → Hf(C₅H₅)₂Cl* + Cl* wasn't searched here."], "whole_molecule": {"held_by": "no bond or hydrogen bond, going by distances", "shortest_distances_Å": {"its H to an inhibitor's H": 2.11}, "height_of_its_Hf_above_the_undisturbed_layer's_highest_heavy_atom_Å": 0.4, "bader_charge_of_the_bound_molecule_e": 0.0, "binding_energy_eV": {"r²SCAN+rVV10": -0.79, "rev-vdW-DF2": -0.66, "optB88-vdW": -1.04, "HSE06-D3(BJ)": -0.95, "ωB97M-V": -0.95, "spread": "0.38 eV (48%)"}, "vibrations": "estimated", "desorption": {"log10_prefactor_per_second_at_250_C": 17.6, "log10_rate_constant_per_second": {"r²SCAN+rVV10": [9.6, 11.1, 12.2], "rev-vdW-DF2": [11.1, 12.3, "at once"], "optB88-vdW": [6.6, 8.7, 10.1], "HSE06-D3(BJ)": [7.6, 9.6, 10.8], "ωB97M-V": [7.7, 9.6, 10.9], "spread": [4.5, 3.6, null]}}}, "fastest_reaction_by_r²SCAN+rVV10_at_250_C": {"equation": "O–H* + HfCp₂Cl₂ → O–Hf(C₅H₅)₂Cl* + HCl", "doubts": ["Some of these results are doubtful; see the notes after them."], "sort": "exchange of its Cl with the face's O–H", "lengths_at_its_top_Å": {"O–H, parting": 0.97, "H–Cl, forming": 2.23, "Hf–O, forming": 3.1}, "reaction_energy_with_the_by_product_in_the_gas_eV": {"r²SCAN+rVV10": 1.85, "rev-vdW-DF2": 1.81, "optB88-vdW": 1.4, "HSE06-D3(BJ)": 1.72, "ωB97M-V": 1.68, "spread": "0.45 eV (24%)"}, "vibrations": "estimated", "log10_prefactor_per_second_at_250_C": 11.1, "notes_on_the_results": {"doubts": ["In the learned potential its products didn't keep the equation's bonds while they lay together on the surface, so only their energy apart is given.", "Other bonds changed too, or an inhibitor was pushed up, and the energies include that."]}}, "other_reactions": [{"doubts": ["Some of these results are doubtful; see the notes after them."], "r²SCAN+rVV10": {"reaction_energy_with_the_by_product_in_the_gas_eV": -0.12}, "notes_on_the_results": {"doubts": ["Its top is a constrained structure, and no saddle.", "Its top is a structure with its reacting bonds held near the proposed lengths, since DFT's own scan from there met no smooth crest (a tenth of such scans rose by over 0.2 eV and then fell).", "Its product is a lower form that another search met, perhaps at another place, and no path to that form was searched.", "Other bonds changed too, or an inhibitor was pushed up, and the energies include that."]}}, {"equation": "O–[C₃H₉Si]* + HfCp₂Cl₂ → O–Hf(C₅H₅)₂Cl* + [C₃H₉Si]Cl, where the inhibitor's group is in square brackets", "doubts": ["Its way in between the inhibitors wasn't followed all the way from the gas, and may have a higher point.", "Some of these results are doubtful; see the notes after them."], "r²SCAN+rVV10": {"reaction_energy_with_the_by_product_in_the_gas_eV": 0.17}, "notes_on_the_results": {"doubts": ["Its saddle wasn't followed down to the reactants and the products.", "In the learned potential its products didn't keep the equation's bonds while they lay together on the surface, so only their energy apart is given.", "Other bonds changed too, or an inhibitor was pushed up, and the energies include that."]}}]}}, "precursor_on_a_layer_with_one_molecule_missing": {"Cu(111)": "It wasn't calculated, since this layer isn't shown to stay at any of these temperatures, by any of the methods.", "HfO₂": {"note": "These take the layer as given, though r²SCAN+rVV10 doesn't show it to stay at 350 °C.", "not_searched": ["The clean face's reaction HfCp₂Cl₂ → HfC₁₀H₁₀Cl* + Cl* wasn't searched here.", "The clean face's reaction HfCp₂Cl₂ → Hf(C₅H₅)₂Cl* + Cl* wasn't searched here."], "whole_molecule": {"held_by": "hydrogen bonding of its Cl to the face's H", "shortest_distances_Å": {"its Cl to the face's H": 2.44}, "height_of_its_Hf_above_the_undisturbed_layer's_highest_heavy_atom_Å": -0.7, "bader_charge_of_the_bound_molecule_e": 0.01, "binding_energy_eV": {"r²SCAN+rVV10": -1.06, "rev-vdW-DF2": -0.95, "optB88-vdW": -1.31, "HSE06-D3(BJ)": -1.33, "ωB97M-V": -1.24, "spread": "0.38 eV (36%)"}, "vibrations": "estimated", "desorption": {"log10_prefactor_per_second_at_250_C": 17.6, "log10_rate_constant_per_second": {"r²SCAN+rVV10": [6.3, 8.5, 10.0], "rev-vdW-DF2": [7.7, 9.6, 10.9], "optB88-vdW": [3.4, 6.1, 8.0], "HSE06-D3(BJ)": [3.1, 5.9, 7.8], "ωB97M-V": [4.2, 6.8, 8.5], "spread": [4.6, 3.7, 3.1]}}}, "other_reactions": [{"equation": "O–[C₃H₉Si]* + HfCp₂Cl₂ → O–Hf(C₅H₅)₂Cl* + [C₃H₉Si]Cl, where the inhibitor's group is in square brackets", "r²SCAN+rVV10": {"reaction_energy_with_the_by_product_in_the_gas_eV": -0.01}}]}}, "comparison": {"about": "These are calculated steps on ideal slabs, and no forecast of whether or where a film grows, even where the methods agree. A rule that we built on such steps called 22 of 50 published cases of selective deposition rightly (44%), where always saying “no selectivity” gets 25. What follows comes from the same states as the rates above. The precursor's uptake is how often an empty site gains it for at least a second. Where the bound molecule stays that long, every collision is assumed to count, less any that a calculated saddle before that state turns back. Otherwise it's the collisions times the chance of its likeliest reaction that leaves its central atom there. It has a range where a product can fall back or carry that atom off, or where the whole molecule, if it ignored its neighbours, would fill most sites but leaves within a second, as the further step that uses that state up takes a second or no time. Where r²SCAN+rVV10 has a by-product leave within that second, its calculated exit is the further step, and gives no range. By our own criterion the inhibitor stays where a lone molecule takes the layer's form within 100 s at 100 Pa, and then can't return to the gas within a second. A form that loses an H to a metal, or an acidic one to a bare metallic nitride's N or a metal's adsorbed O (whose hop to the metal is assumed), stays instead unless it's over 0.2 eV uphill in free energy, with that H adsorbed or gone as H₂ at 0.1 Pa, and always where we lack the H's energy. The layer is then taken to be complete, unless heat removes one of its molecules, or takes one over the top of a scission on a metal (other than a β hydrogen's), within a second, which may only thin it, and the precursor then has no rate. Nor has it where a form that wouldn't last crosses such a top, or loses one of two fragments other than H, sooner than it returns to the gas. Otherwise, where no form stays the surface is taken to be clean, though a few molecules may still break there, and where only another form does, whose layer wasn't calculated, the precursor has no rate. A layer is full by our own cut-off on what a further molecule gains, and a missing molecule's site is as it was before the inhibitor came. Further bonds, cross-links and reactions of a molecule's leftover ligands are left out, and only a few sorts of loss were searched. A form that has given off a by-product is assumed not to return, though on a hydroxylated oxide it might, by taking a neighbouring OH's proton.", "the_inhibitor's_fate": {"Cu(111)": {"r²SCAN+rVV10": ["doesn't stay", "doesn't stay", "doesn't stay"], "rev-vdW-DF2": ["doesn't stay", "doesn't stay", "doesn't stay"], "optB88-vdW": ["doesn't stay", "doesn't stay", "doesn't stay"]}, "HfO₂": {"r²SCAN+rVV10": ["stays", "stays", "thins or decomposes"], "rev-vdW-DF2": ["stays", "stays", "thins or decomposes"], "optB88-vdW": ["stays", "stays", "thins or decomposes"], "HSE06-D3(BJ)": ["stays", "stays", "thins or decomposes"], "ωB97M-V": ["stays", "stays", "stays"]}}, "log10_of_the_precursor's_uptake_on_Cu(111)_over_that_on_HfO₂": {"without the inhibitor": {"r²SCAN+rVV10": ["-3.1 to 0.0", "-5.2 to 0.1", "-4.9 to 0.2"], "rev-vdW-DF2": ["-9.4 to -2.5", "-9.4 to -2.3", "-8.1 to -2.1"], "optB88-vdW": ["-9.2 to -2.0", "-10.7 to -2.6", "-9.9 to -2.9"], "spread": [6.3, 5.5, 5.0]}}, "at_250_C": {"the inhibitor": "By r²SCAN+rVV10, on Cu(111) the inhibitor doesn't stay, and on HfO₂ it stays. On HfO₂ heat removes a better-held molecule of the layer in about 10^3 s (C₃H₉OSi* + H* → C₃H₁₀OSi, +2.3 eV). What that leaves can differ from the calculated gap. On HfO₂ H₂O removes a better-held molecule of the layer in about 10^-1 s (C₃H₉OSi* + H₂O → C₃H₁₀OSi + OH*, +0.5 eV). What that leaves can differ from the calculated gap. On HfO₂ one more molecule would still lower the free energy, by about 0.8 eV, so a real layer is probably denser, and may block better. The film's own surface is like HfO₂, so in this model further doses of the inhibitor would fare on the film as they do there.", "without the inhibitor": "By r²SCAN+rVV10, on Cu(111) the precursor is taken up by reacting (HfCp₂Cl₂ → C₁₀H₉Cl₂Hf* + H*, by C–H scission), at about 10^-1 s⁻¹, or at about 10^4 s⁻¹ if the product of another path (HfCp₂Cl₂ → Hf(C₅H₅)₂Cl* + Cl*), which can fall back, is used up at once. On Cu(111) that holds only if the H that it loses doesn't return, which is unlikely unless it reacts further, as the step is uphill in free energy even with that H gone as H₂. On HfO₂ the precursor is taken up by reacting (O–H* + HfCp₂Cl₂ → O–Hf(C₅H₅)₂Cl* + HCl), at about 10^4 s⁻¹. Its calculated uptake is left undecided between the two by r²SCAN+rVV10, but at least tenfold faster on HfO₂ by rev-vdW-DF2 and optB88-vdW."}}, "run_times": {"about": "Measured hours of all the calculations that this pair draws on, most of which other records share. A card is a GPU.", "programs": ["dft", "dft", "PET-MAD-S 1.6.0", "simple-dftd3 1.7"], "r²SCAN+rVV10": {"core_hours": 1550.48, "card_hours": 0.29}, "rev-vdW-DF2": {"core_hours": 91.92}, "optB88-vdW": {"core_hours": 91.31}, "HSE06-D3(BJ)": {"core_hours": 33.62, "card_hours": 0.41}, "ωB97M-V": {"core_hours": 196.48, "card_hours": 0.82}, "searches, and other runs": {"core_hours": 604.17, "card_hours": 0.35}}}